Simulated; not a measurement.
{"formula": "Gd5Sn3", "space_group": "P6_3/mcm", "property": "plasma frequency and Fermi velocity", "method": {"name": "r²SCAN", "program": "The DFT code and BoltzTraP2 26.3.1", "known_error": "In our tests on 28 metals, its plasma frequencies missed the measured ones by 13% in the median and were mostly too high, most of all in the magnets Fe and FeSn, at 1.7 and 2.6 times the measured."}, "notes": ["BoltzTraP2 interpolated the bands from 112 irreducible k-points. The sums over the Fermi surface are at 300 K, without spin–orbit coupling. The plasma frequency is Drude's, unscreened. All electrons are taken to have one mean free path λ, which isn't calculated. Correlations that make electrons heavier are left out.", "These are the figures of the magnetic order that is given, and can change much with that order.", "The remaining notes are on the crystal's structure and ground state.", "r²SCAN can choose the wrong magnetic order in a metal."], "caution": "The crystal's structure or ground state is in some doubt; see the notes after the results.", "values": {"plasma_frequency_eV": 1.64, "rms_fermi_velocity_1e5_m_per_s": 3.43, "resistivity_times_mean_free_path_1e-16_ohm_m2": 65.9, "lowest_plasma_frequency_eV": 1.0, "highest_plasma_frequency_eV": 2.47, "resistivity_times_mean_free_path_along_best_axis_1e-16_ohm_m2": 30.7, "resistivity_times_mean_free_path_along_worst_axis_1e-16_ohm_m2": 155, "spin_polarisation_of_current_percent": 67}, "structure": {"cell": {"a": 9.147, "c": 6.561}, "sites": [["Gd", "4d", "1/3", "2/3", 0], ["Gd", "6g", 0.2599, 0, 0.25], ["Sn", "6g", 0.616, 0, 0.25]], "relaxed_in": "r²SCAN", "starting_structure": "a calculated one from the Open Quantum Materials Database"}, "ground_state": {"method": "r²SCAN", "program": "dft", "energy_above_hull_meV_per_atom": 20, "magnetic_order": "ferromagnetic"}, "notes_on_the_results": {"notes": ["The plasma frequency is 1.00 eV in the ab plane and 2.47 along c, with a root mean square of 1.64.", "The resistivity times λ is 155 × 10⁻¹⁶ Ω m² in the ab plane and 30.7 along c, with a harmonic mean of 65.9.", "The mean plasma frequency is 1.50 eV for the majority spin and 0.67 eV for the minority spin, which add in squares. In these sums the two spins have 0.24 and 0.03 states per eV and atom, with root-mean-square velocities of 3.29 and 4.45 × 10⁵ m/s. With one relaxation time, the current's spin polarisation is 67%, in favour of the majority spin.", "The remaining notes are on the crystal's structure and ground state.", "The crystal lies 20 meV per atom above another structure of this formula, one built by analogy with a form of Ce₅Sn₃, in space group I4/mcm."]}, "run_times": {"this_property": ["r²SCAN single point with band energies, 7 runs (16 atoms, 288 k-points, spin-polarised): from 44 s (bands at 20 k-points) to 1.8 min (bands at 160 k-points) on 16 vCPUs, summing to 9.5 min.", "BoltzTraP2, band interpolation and Boltzmann transport, 3 runs (16 atoms, 12 bands): from 2 s (20 irreducible k-points) to 3 s (112 irreducible k-points) on 4 vCPUs (Intel Xeon), summing to 8 s.", "Together these used 2.5 vCPU-hours."]}}